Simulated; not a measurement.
{"material": "amorphous Mo₄₄B₄₀N₁₀W₆", "nominal_atomic_percent": {"B": 40.0, "Mo": 44.0, "N": 10.0, "W": 6.0}, "how_its_cells_were_made": "The learned potential PET-MAD-S 1.6 cooled 6 melts of about 100 atoms (starting temperature 3300 to 3700 K) at 91 to 100 K/ps, with its pressure corrected to DFT's, to 45% of their starting temperature, and then to 300 K in a few ps. VASP, in r²SCAN at one k-point, without spin, then relaxed each glass's atoms and volume at 0 K. Springs keep nitrogen atoms from pairing while a cell is hot, so a real melt might lose that nitrogen as gas. So fast a quench leaves more disorder than a real glass has, and the composition may really crystallise or unmix.", "cell": "Number 6 of 6. One cell's values scatter about the glass's.", "atoms_in_the_cell": {"B": 40, "Mo": 44, "N": 10, "W": 6}, "structure": {"method": "A learned potential's quench, relaxed in r²SCAN by VASP.", "cubic_cell_side_angstrom": 10.341, "positions_angstrom": {"B": [[10.26, 6.09, 4.8], [9.18, 4.46, 6.95], [10.09, 7.61, 8.57], [8.06, 0.75, 1.32], [9.09, 5.95, 6.18], [8.37, 9.29, 1.7], [6.49, 5.06, 1.73], [3.4, 9.51, 2.13], [4.95, 7.46, 6.85], [3.21, 2.29, 4.46], [6.09, 5.07, 8.32], [4.54, 10.2, 10.29], [0.94, 8.67, 7.87], [4.88, 9.34, 6.84], [5.97, 6.75, 8.1], [6.43, 1.99, 3.92], [9.98, 7.2, 3.41], [6.99, 5.38, 3.33], [9.16, 1.12, 2.8], [7.69, 9.26, 5.07], [4.82, 8.41, 0.86], [3.6, 5.07, 2.96], [6.88, 7.74, 9.24], [6.34, 3.07, 5.35], [5.67, 6.35, 3.92], [5.28, 4.04, 1.01], [8.58, 10.14, 6.28], [3.27, 4.02, 4.27], [0.98, 2.22, 0.94], [8.65, 1.28, 7.12], [5.11, 9.2, 2.49], [0.41, 8.76, 9.78], [1.98, 1.92, 7.3], [3.16, 9.14, 0.28], [8.78, 7.79, 2.42], [8.85, 3.93, 8.52], [0.4, 1.65, 9.73], [3.82, 2.98, 0.56], [0.04, 1.28, 4.18], [3.51, 1.88, 8.06]], "Mo": [[8.33, 6.19, 8.28], [2.69, 3.02, 2.43], [1.51, 5.6, 2.94], [3.76, 7.24, 2.62], [6.69, 9.56, 0.2], [5.46, 6.24, 0.04], [10.2, 0.16, 0.88], [5.38, 0.71, 8.32], [9.63, 8.1, 6.33], [10.27, 2.59, 7.69], [4.51, 0.84, 3.32], [3.47, 0.72, 6.09], [5.44, 3.86, 3.54], [8.52, 1.74, 4.97], [7.31, 4.18, 10.13], [7.95, 7.06, 4.49], [7.19, 3.16, 7.33], [6.18, 5.57, 6.07], [2.2, 0.01, 8.77], [5.7, 1.7, 0.82], [7.01, 8.67, 7.22], [3.75, 5.66, 7.97], [2.82, 0.96, 0.92], [8.26, 1.69, 9.62], [0.56, 0.33, 6.18], [4.84, 3.45, 9.06], [8.83, 7.74, 0.14], [9.59, 9.45, 3.71], [1.32, 3.06, 5.31], [3.73, 6.03, 5.19], [10.27, 3.18, 2.87], [5.4, 8.5, 4.76], [4.54, 8.4, 8.93], [1.41, 8.57, 1.65], [6.98, 10.33, 3.12], [10.01, 3.85, 0.04], [2.04, 7.28, 9.44], [4.22, 3.36, 6.3], [3.23, 5.19, 0.54], [6.22, 0.69, 5.77], [0.95, 6.01, 7.21], [1.41, 7.95, 4.45], [8.75, 5.58, 1.96], [9.48, 10.01, 8.41]], "N": [[2.18, 6.74, 1.27], [3.46, 7.88, 4.55], [1.92, 5.17, 9.15], [7.38, 10.16, 8.77], [6.39, 2.23, 9.19], [0.24, 4.83, 1.7], [0.23, 4.6, 4.41], [2.62, 4.81, 6.44], [2.11, 9.8, 5.26], [8.79, 5.67, 10.27]], "W": [[2.85, 8.38, 6.65], [1.83, 0.46, 3.48], [8.42, 4.3, 4.76], [7.72, 2.76, 2.19], [6.53, 7.51, 2.19], [2.11, 3.07, 9.35]]}}, "density": {"method": "The volume that VASP's r²SCAN gave after the learned potential's quench.", "known_error": "Against 31 measured amorphous metals it was 3% high on average, and its root-mean-square error in a change was 9%.", "g_per_cm3": 8.85}, "resistivity": {"method": "Calculated by the Kubo–Greenwood formula, in r²SCAN without spin, by our plane-wave PAW DFT code, at 500 eV on a shifted 3×3×3 mesh. The formula's delta function is broadened to a half-width of 0.1 eV at 1/e of its height. The conductivity is averaged over the axes. The structure is VASP's relaxed one, with no thermal motion, so the temperature enters only by the Fermi function. Spin–orbit coupling, localisation beyond the cell, and a real sample's impurities, voids and surfaces are left out.", "known_error": "It narrowly missed our bar on 93 measured amorphous metals with under 40% of Mn, Fe and Co. It was about 10% low on average, and the root-mean-square error of the logarithm was 26% (32% among films), against 53% for one constant. By a split made afterwards, the 71 that are based on transition metals give 21% against 28%, with 83% of clearly different pairs in the right order, where our bar is 85%. All ten that measure over 300 µΩ cm came out at 0.4 to 0.7 of that. Only one of the 93 held nitrogen, and none was a boride or phosphide of an early transition metal.", "at_300_k_microohm_cm": 162.0, "at_other_broadenings_microohm_cm": {"0.05 eV": 170.0, "0.2 eV": 157.0, "0.4 eV": 155.0}, "notes_on_the_results": {"cautions": ["Among the checked alloys that were calculated at 100 to 200 µΩ cm, one constant did as well as this method (22%), so a small difference from another such alloy may not be real."]}}, "density_of_states": {"method": "Our sums over the same levels, in r²SCAN without spin, by our plane-wave PAW DFT code, each broadened by exp(−x²/s²) with s = 0.15 eV, and counting both spins.", "known_error": "It wasn't checked against measurements. A measured Sommerfeld coefficient is larger than the bare one, by the electrons' coupling to vibrations and spins.", "at_the_fermi_level_per_ev_and_atom": 0.43}, "run_times": ["r²SCAN ground state and Kubo–Greenwood sums in our DFT code (100 atoms): 112 s on 16 vCPUs (AMD EPYC)."]}